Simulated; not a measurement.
{"formula": "Sc6Pt2Ga", "space_group": "Immm", "property": "optical response and colour of a metal", "method": {"name": "r²SCAN", "program": "dft", "known_error": "In our tests on 21 metals, its reflectance near 633 nm missed the measured one by 4 percentage points in the median, but by 19 to 28 in copper, TiN and AuAl₂, and in an earlier test by 38 in VN."}, "notes": ["The spectrum is that of independent particles, without local fields or spin–orbit coupling. The free electrons' damping isn't calculated, but taken as 0.1 eV. The transitions between bands are smeared by 0.1 eV, and their lifetimes, which would smooth peaks and dips, are left out.", "A reflectance is a flat surface's at normal incidence, and the colour is that of its mirror reflection in daylight. They and ε are means over polarisations. The film is free-standing and has that mean ε, and the sunlight is AM1.5G. The sphere is far smaller than the wavelength, and a value for a range is a mean over photon energy.", "The lowest plasmon is taken as the first energy at which ε₁ rises through zero with an ε₂ under 2, or under 5 if that zero is sharp. The strongest peak of energy loss can lie far higher. Over 8 eV ε₁ often grazes zero, so the plasmon can be many eV wide, and another zero could have counted. Its energy hasn't been tested against measurement."], "values": {"unscreened_plasma_energy_of_free_electrons_eV": 1.61, "least_unscreened_plasma_energy_over_polarisations_eV": 1.41, "polarisation_of_plasmon_and_onset": "along a", "lowest_plasmon_eV": 13.22, "interband_onset_eV": null, "reflectance_percent": {"450 nm": 46, "550 nm": 52, "633 nm": 55, "650 nm": 56}, "permittivity_at_633_nm": {"ε1": -2.8, "ε2": 19}, "interband_ε2": {"0.5 eV": 65, "0.75 eV": 41, "1 eV": 37, "1.25 eV": 33, "1.5 eV": 27, "2 eV": 18, "3 eV": 11, "5 eV": 8.8}, "plasmonic_quality_−ε1/ε2_at_633_nm": 0.15, "colour_CIELAB": {"L*": 78, "a*": 0, "b*": 6, "C*": 6}, "sunlight_absorbed_by_an_opaque_piece_percent": 44, "daylight_through_a_10_nm_film_percent": 28, "width_of_hyperbolic_range_eV": 0.0, "absorption_of_a_small_sphere_in_water_um2_per_um3": {"400 to 700 nm": 19, "700 to 1350 nm": 5.0}, "mean_interband_ε2_from_800_to_2500_nm": 38}, "structure": {"cell": {"a": 8.869, "b": 8.876, "c": 9.599}, "sites": [["Sc", "8l", 0, 0.3002, 0.2379], ["Sc", "8m", 0.2098, 0, 0.1687], ["Sc", "8n", 0.284, 0.3182, 0], ["Pt", "4g", 0, 0.1601, 0], ["Pt", "4i", 0, 0, 0.3586], ["Ga", "2b", 0, 0.5, 0.5], ["Ga", "2d", 0.5, 0, 0.5]], "relaxed_in": "r²SCAN", "starting_structure": "a guess, made by putting other elements into a known structure and scaling its cell"}, "ground_state": {"method": "r²SCAN", "program": "dft", "energy_above_hull_meV_per_atom": 70, "magnetic_order": "none"}, "notes_on_the_results": {"notes": ["The free electrons' plasma energy is 1.61 eV (1.8 along a, 1.6 along b and 1.4 along c). The plasmon is given for light polarised along a, where the crystal conducts best. That polarisation's ε₁ first rises through zero at 0.16 eV, but with an ε₂ of 192 that is too damped to count as a plasmon. The lowest zero that is sharp, or has little loss, is the plasmon at 13.22 eV.", "For light polarised along a, the ε₂ of the transitions between bands is already over 1 at 0.3 eV, the lowest energy that is looked at, so no onset is given. A clear window, in which it stays under 1 just above the plasmon, is looked for only where the plasmon lies under 5 eV.", "At 633 nm, depending on the polarisation, it reflects 54% along a, 51% along b and 61% along c, a contrast of 9 points by the unrounded values.", "The absorption of a small sphere of it in water has no strong, clear peak between 0.5 and 5 eV, but rises to 56 μm² per μm³ by 5 eV. The sphere's plasmon needs ε₁ near −3.5 and a small ε₂.", "From 3.51 eV to 4.90 eV, ε₁ is negative for one polarisation and positive for another, and that is the widest of several such stretches. But to count as hyperbolic it has to be larger in size than ε₂ in both, and no such range is 0.05 eV wide. Within that stretch it comes nearest at 4.78 eV, where ε is 1.1 + 10i along a, −0.37 + 9.0i along b and −0.87 + 9.0i along c."]}, "run_times": {"this_property": ["r²SCAN single point with independent-particle optics (18 atoms, 192 k-points, 48-point k-mesh for the optics, 304 bands, k·p interpolation between the k-points): 50 s on 16 vCPUs (AMD EPYC)."]}}